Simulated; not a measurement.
{"series": "Ir adatoms at steps of Hf", "what_changes": "the step", "about": "These values are gathered from the members' own records, and the series may have further members that aren't given here. A pair of members is compared in the methods that have both. The methods disagree on it if two put it in opposite orders, each by more than any stated margin, and it's otherwise too close to tell if one is within that margin. Signs are counted likewise. A percentage is null where the mean size is within the margin. Agreement between methods doesn't show that they're right.", "quantities": [{"quantity": "barrier for hopping along the step's foot, in eV", "methods_and_checks": ["Plane-wave PAW in the DFT code. Sites and paths were searched on a learned potential that was corrected to each member's first method, and were converged in every semilocal one, while any hybrid's values are single points. The steps lie only four to six rows apart, and wider terraces weren't tried. That, the slab's thinness and its k-mesh can each move a small value by a large part of itself. A barrier for hopping is the highest saddle on the lowest route that was found from the adatom's lowest site to a copy of it, less that site's energy. Against 5 measured barriers along steps, r²SCAN+rVV10's median error is 35% (0.27 eV), and against 10 measured Ehrlich–Schwoebel barriers it is 0.15 eV (120% of their mean size), with 0.68 eV the worst. PBEsol's are 39% and 136%, and RPBE's 30% and 98%. Always guessing the median measured value would err by 18% and 0.05 eV (44%), so both miss our marks. It was noticed afterwards that one measured descent probably counts from a trap at the step's brink. Counted so, r²SCAN+rVV10's median error falls to 0.10 eV (85%), which still misses. Real steps have kinks, at which descent can be easier."], "members": [{"member": "a B step (with a triangular microfacet) of Hf(0001)", "note": "Its own record lists a doubt, and the adatom is only metastable on the surface.", "r²SCAN+rVV10": 0.274, "RPBE": 0.227}, {"member": "an A step (with a square microfacet) of Hf(0001)", "note": "Its own record lists a doubt.", "r²SCAN+rVV10": 0.942, "RPBE": 0.832}], "agreement": {"margin": 0.02, "all methods": {"on_each_member's_sign": {"agree": 2, "disagree": 0}, "on_each_pair's_order": {"agree": 1, "disagree": 0}}}}, {"quantity": "Ehrlich–Schwoebel barrier, by a hop, in eV"}, {"quantity": "Ehrlich–Schwoebel barrier, by exchange, in eV"}, {"quantity": "energy at the step's foot, from the terrace, in eV", "methods_and_checks": ["Plane-wave PAW in the DFT code. Sites and paths were searched on a learned potential that was corrected to each member's first method, and were converged in every semilocal one, while any hybrid's values are single points. The steps lie only four to six rows apart, and wider terraces weren't tried. That, the slab's thinness and its k-mesh can each move a small value by a large part of itself. It is negative where the step's foot binds the adatom more strongly than the terrace does. It wasn't checked against measurements."], "members": [{"member": "a B step (with a triangular microfacet) of Hf(0001)", "note": "Its own record lists a doubt, and the adatom is only metastable on the surface.", "r²SCAN+rVV10": -0.828, "RPBE": -0.509}, {"member": "an A step (with a square microfacet) of Hf(0001)", "note": "Its own record lists a doubt.", "r²SCAN+rVV10": -1.016, "RPBE": -0.644}], "agreement": {"margin": 0.02, "all methods": {"on_each_member's_sign": {"agree": 2, "disagree": 0}, "on_each_pair's_order": {"agree": 1, "disagree": 0}}}}, {"quantity": "adsorption energy at the step's foot, in eV", "methods_and_checks": ["Plane-wave PAW in the DFT code. Sites and paths were searched on a learned potential that was corrected to each member's first method, and were converged in every semilocal one, while any hybrid's values are single points. The steps lie only four to six rows apart, and wider terraces weren't tried. That, the slab's thinness and its k-mesh can each move a small value by a large part of itself. An adsorption energy is from the clean slab and the free atom, and is negative where the atom binds. Against 26 measured adsorption energies of metal atoms, nearly all on metals, r²SCAN+rVV10's median error is 26% (0.53 eV; always guessing the measured median gives 15%), and it binds too strongly in 21. That misses our mark of 10%."], "members": [{"member": "a B step (with a triangular microfacet) of Hf(0001)", "note": "Its own record lists a doubt, and the adatom is only metastable on the surface.", "r²SCAN+rVV10": -9.247, "RPBE": -8.296}, {"member": "an A step (with a square microfacet) of Hf(0001)", "note": "Its own record lists a doubt.", "r²SCAN+rVV10": -9.452, "RPBE": -8.437}], "agreement": {"margin": 0.02, "all methods": {"on_each_member's_sign": {"agree": 2, "disagree": 0}, "on_each_pair's_order": {"agree": 1, "disagree": 0}}}}]}